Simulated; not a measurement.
{"film": "amorphous Ga–Zn oxide (Ga:Zn = 5:1)", "defect": "an oxygen vacancy", "method": "Plane-wave PAW DFT in VASP 6.6.1, with the potentials In_d, Ga_d_GW, Zn, O and H, at 450 eV, in a periodic amorphous cell of about 72 metal atoms, made self-consistent at the one k-point (¼, ¼, ¼). Each run begins with a rough one in PBEsol, which in a charged cell gives a BRMIX warning, as it starts from neutral atoms. Every run is a single point at a structure that r²SCAN relaxed in our DFT code, in a cell that a learned potential had quenched. A defect's structure is a minimum from a search about one site. It needn't be the lowest there, nor its charge the stable one. The cell has one defect for about 100 O, and a uniform background cancels any charge. Its O are matched to the perfect film's by the least movement, which also names any vacant site, and a distance from the defect is from the nearest of that site and its H. r²SCAN and LAK are meta-GGAs, and HSE06 is a screened hybrid. A quadrupole coupling, as NMR sees it, is C_Q = eQV_zz/h, where V_zz is the largest principal value in size of the electric field gradient at the nucleus, with the atoms at rest and no spin. η is that tensor's asymmetry, from 0 to 1, and near 1 the sign of C_Q means little. Q is 2.85783 for ²H, −25.58 for ¹⁷O, 772 for ¹¹⁵In, 107 for ⁷¹Ga and 122 for ⁶⁷Zn, in mb (Pyykkö, Mol. Phys. 116, 1328, 2018), the last good to 8%. The cores are frozen, so their polarisation is left out. The atoms described are any H, any hydroxyl's O, the nearest metal to any H on metal and, where electrons are trapped, the nearby metal or pair of metals whose spheres gain most s electrons in r²SCAN. Beside an H, those must also match the metals that hold the electrons in our DFT code. If that leaves no O or no metal, the most changed one is added, which is that within 4 Å whose 1s level the defect moves most, up or down. In, Ga and Zn count as bonded to O within 2.65, 2.35 and 2.5 Å, and to H within 2.45, 2.2 and 2.25, and H to O within 1.3.", "film's_making": "The film is modelled by 8 cubic, periodic and stoichiometric cells of 174 atoms, with no surface and no hydrogen of their own. A learned potential cooled each from a melt, at 10 K/ps from 1,900 to 700 K, at no pressure. r²SCAN relaxed the cells to zero pressure, though a cube keeps a shear stress of about 1 GPa, and aged them: it put a vacancy (neutral, and +2) or a proton at each O, or a hydride beside each metal atom, relaxed, undid that and relaxed again, and kept any form that was over 0.04 eV lower with no O–O or metal–metal bond. A wider search can still find lower ones. A sputtered or ALD film isn't made so, and its structure may differ.", "known_errors": "Against PySCF's r²SCAN with all electrons in 11 small molecules, the gradients at In, Ga and Zn were on average 10 to 12% too small with the usual potentials, and 2 to 4% with semicore ones, which free the next s and p shells. With either they were about 4% too small at O, and 3% too large at H. In four cells of amorphous InGaZnO₄, semicore potentials raised In's by 10%, Ga's by 9% and Zn's by 4%. No value here is corrected for that. In five defects' cells with the usual potentials, a cutoff of 600 eV or four k-points moved an element's in r²SCAN by under 1% on average. No larger cell was tried, and no second code has repeated a film.", "lab_check": "Against seven measured couplings of Zn, Ga and O in crystalline oxides and hydroxides, r²SCAN's median miss was 20%, which misses our bar of 15%, LAK's 20% and HSE06's 18%. r²SCAN's were 20 to 26% too small at three Ga, 43% at the one Zn, and up to 17% too large at three O. With semicore potentials, which we tried afterwards, its median miss was 18%. We found none at In or H, or in a film.", "series": "Quadrupole couplings: oxygen vacancies in amorphous Ga–Zn oxide (Ga:Zn = 5:1)", "cell": {"name": "cell 3, site 147", "atoms_with_no_defect": "Ga60 Zn12 O102", "side_Å": 12.83, "film's_density_g/cm³": 5.2}, "charge": "0", "metals_about_the_vacant_site_in_the_perfect_film": "Ga3Zn", "atoms_within_4_Å_of_the_defect_or_described_below,_by_their_numbers_in_this_cell,_xyz_in_Å": "the vacant site: 0.00 0.00 0.00; Ga 54: -0.86 0.90 0.95; Ga 13: 0.38 -1.20 1.30; Ga 39: 1.12 1.48 -0.88; O 111: -2.46 -0.10 0.49; O 86: -0.59 2.44 -0.13; Zn 64: -2.14 -0.98 -1.30; O 140: -1.10 -2.43 0.77; O 108: 0.08 1.26 -2.50; O 115: 1.95 1.86 0.85; O 118: 2.50 0.24 -1.51; O 80: 1.75 -0.45 2.48; O 168: 1.92 -2.31 0.85; O 117: -0.95 -1.04 2.85; O 155: -1.15 1.58 2.66; O 124: -1.17 -1.65 -2.83; Ga 28: -2.60 -1.56 1.81; O 172: -2.82 0.73 -2.02; O 81: 1.48 -2.54 -2.08; Ga 20: 1.88 1.51 2.74; Ga 17: -1.68 1.93 -2.68; Ga 37: 3.22 -1.39 1.86; Ga 51: 2.98 -1.43 -2.20; O 103: 2.20 2.88 -1.67", "nuclei": [{"nucleus": "¹⁷O of atom 172", "is": "the most changed O within 4 Å", "neighbours_(and_how_many_O_each_metal_has)": "Ga at 1.78 Å (4 O), Zn at 1.95 Å (5 O), Zn at 1.97 Å (4 O)", "from_the_defect_Å": 3.54, "in_the_perfect_film": "Ga at 1.82 Å (4 O), Zn at 1.99 Å (5 O), Zn at 2.04 Å (6 O), Ga at 2.29 Å (5 O)", "moved_from_there_Å": 0.36, "in_the_perfect_film_in_r²SCAN": {"C_Q_MHz": -3.37, "η": 0.98}, "C_Q_MHz": {"r²SCAN": -4.91, "LAK": -4.66, "HSE06": -5.06}, "η": {"r²SCAN": 0.88, "LAK": 0.89, "HSE06": 0.87}}, {"nucleus": "⁷¹Ga of atom 54", "is": "a metal with a share of the trapped electrons", "neighbours": "O at 1.86, 1.90 and 1.94 Å; nearest metal Ga at 2.46 Å", "from_the_defect_Å": 1.56, "in_the_perfect_film": "O at 1.83, 1.83, 1.89 and 1.89 Å; nearest metal Ga at 2.97 Å", "moved_from_there_Å": 0.45, "s_electrons_gained_in_r²SCAN": 0.1, "in_the_perfect_film_in_r²SCAN": {"C_Q_MHz": 23.0, "η": 0.21}, "C_Q_MHz": {"r²SCAN": -17.9, "LAK": -19.1, "HSE06": -19.0}, "η": {"r²SCAN": 0.63, "LAK": 0.57, "HSE06": 0.59}}, {"nucleus": "⁷¹Ga of atom 13", "is": "a metal with a share of the trapped electrons", "neighbours": "O at 1.95, 1.96, 2.00 and 2.05 Å; nearest metal Ga at 2.46 Å", "from_the_defect_Å": 1.81, "in_the_perfect_film": "O at 1.90, 1.90, 1.94, 1.98 and 1.98 Å; nearest metal Ga at 2.88 Å", "moved_from_there_Å": 0.13, "s_electrons_gained_in_r²SCAN": 0.08, "in_the_perfect_film_in_r²SCAN": {"C_Q_MHz": -13.8, "η": 0.85}, "C_Q_MHz": {"r²SCAN": 16.5, "LAK": 16.6, "HSE06": 16.9}, "η": {"r²SCAN": 0.45, "LAK": 0.48, "HSE06": 0.46}}], "other_atoms_within_4_Å": {"columns": "the atom (and its neighbours), its distance from the defect in Å, C_Q in MHz in the perfect film in r²SCAN, the same here in r²SCAN, LAK and HSE06, and η here in r²SCAN", "rows": ["Ga 39 (5 O) 2.05 13.4 -13.6 -13.7 -14.0 0.82", "O 111 (Ga3Zn) 2.51 -2.42 1.80 1.74 1.82 0.49", "O 86 (Ga3, was Ga2) 2.51 4.34 -4.60 -4.37 -4.71 0.87", "Zn 64 (4 O, was 6 O) 2.69 -22.3 -18.7 -19.0 -19.3 0.30", "O 140 (Ga3, was Ga3Zn) 2.78 3.70 3.78 3.51 3.87 0.45", "O 108 (Ga3) 2.80 5.59 5.54 5.18 5.74 0.45", "O 115 (Ga3) 2.83 4.94 5.43 5.06 5.62 0.31", "O 118 (Ga3) 2.93 5.26 5.77 5.43 5.94 0.59", "O 80 (Ga4, was Ga3) 3.07 3.47 2.36 2.16 2.52 0.91", "O 168 (Ga3) 3.12 5.49 5.36 5.00 5.59 0.16", "O 117 (Ga4) 3.18 1.86 1.09 1.05 1.11 0.67", "O 155 (Ga2Zn) 3.30 4.69 4.61 4.30 4.78 0.46", "O 124 (Ga2Zn) 3.48 5.46 6.25 5.91 6.39 0.39", "Ga 28 (6 O) 3.53 16.7 13.6 13.9 14.0 0.47", "O 81 (Ga3) 3.60 5.69 5.76 5.36 5.98 0.00", "Ga 20 (5 O) 3.65 17.5 14.7 14.9 15.3 0.85", "Ga 17 (4 O) 3.71 -32.8 -31.8 -32.0 -33.5 0.51", "Ga 37 (4 O) 3.97 19.5 21.3 21.3 22.1 0.71", "Ga 51 (4 O) 3.97 24.0 24.4 24.3 25.3 0.46", "O 103 (Ga3) 3.99 4.52 4.51 4.27 4.65 0.64"]}, "run_times": ["r²SCAN ground state, with core levels and field gradients, in VASP, 2 runs (173 to 174 atoms): 581 to 633 s each on 16 vCPUs (Intel Xeon).", "LAK ground state, with core levels and field gradients, in VASP (173 atoms): 815 s on 16 vCPUs (AMD EPYC).", "HSE06 ground state, with core levels and field gradients, in VASP (173 atoms): 2,683 s on 16 vCPUs (Intel Xeon)."]}